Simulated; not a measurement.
{"material": "amorphous Al₁O₁.₂₉N₀.₁₄ on SiGe", "family": "amorphous insulators on silicon, germanium and other cubic channels", "design": {"channel": "SiGe", "host": "Al", "guest": null, "share": 0.1, "nitrogen": 0.1}, "what": "one periodic stack of amorphous Al₁O₁.₂₉N₀.₁₄ and SiGe(001), with two interfaces", "formula": "Al60Ge44N10O91Si44", "method": "A stack is periodic, with two abrupt interfaces on SiGe(001), and has no native oxide, interlayer, hydrogen or fixed charge. The insulator has just enough extra anions to take the electrons of the faces' cut bonds. The channel is an unstrained, ordered cell of eight atoms, and not a random alloy. The insulator was melted and quenched between the faces by the learned potential PET-MAD, with every mass set to 25 u, under restraints that keep the channel whole, its back bonds free of anions, the anions apart and the film unpolarised. Then r²SCAN relaxed it for up to about eight steps at one k-point, with the channel's inner planes held, and lined up the two sides by the potentials at their atoms. The insulator's edges are medians over 6 cells of the glass alone, which PET-MAD quenched and r²SCAN relaxed. They are from PBE0 with 1/ε∞ of exact exchange, in one snapshot of PET-MAD's zero-point and 300 K vibrations. The channel's edges are HSE06's at r²SCAN's lattice, with the valence edge raised as spin–orbit coupling raises r²SCAN's. The code is our DFT code, but for the channel's lattice and spin–orbit shift and the glass's ε∞, which are VASP's.", "check_against_measurements": {"summary": "This method failed its check, against internal photoemission from one group on 12 channels and photoemission from seven groups on silicon. Between channels, a change in the insulator's conduction edge over the channel's valence edge was 0.68 eV off (root mean square), where 0.5 was allowed and predicting no change gives 0.70. A change of insulator was 0.69 eV off for electrons, against 0.64, and 0.87 for holes, against 0.92. Without silica, both were about twice as far off as predicting no change. Against internal photoemission, the conduction edges of insulators other than silica lay 0.5 eV too low on silicon, on average, and 0.5 eV too high on germanium. Barriers for holes were 0.7 eV too high on average, and Al₂O₃'s and HfO₂'s on silicon 0.9 to 2.3 eV too high. Nine of the alloy channels weren't compared, SiGe among them. The channel's gap, which the barrier for electrons subtracts, is unchecked, as are the density, the permittivity and the bonds.", "properties": {}}, "caveats": ["The potential feels no long-range field, and it sets where the ions near the interface end up, and so the interface's dipole. Melting eight pairs again in r²SCAN moved their mean barriers by up to 0.7 eV, and the standard errors leave that out.", "A stack has a gap if r²SCAN gives it over 0.3 eV at its one k-point. The others are averaged in, and the mean is unsound if they are the majority.", "By our own rule, a cell is partly crystallised if its cations' strongest Bragg peak is over half a perfect crystal's. Glassy ones have 0.15 to 0.4 of it, and some lie between.", "The hybrid's gaps of these glasses can miss those of real films by about 2 eV either way. Silica's is 9.9 eV against a measured 8.9 (Afanas'ev and Stesmans, 2000)."], "this_stack": {"electron_barrier_ev": 2.851, "hole_barrier_ev": 2.747, "r2scan_gap_at_one_k_point_ev": 0.596}, "mean_of_all_stacks": {"electron_barrier_ev": 2.255, "hole_barrier_ev": 3.343, "percent_with_a_gap": 80.0}, "partly_crystallised": false, "strongest_bragg_peak_of_the_cations": 0.17, "mean_atom_of_the_channel_faces": {"bonds_to_insulator_anions": 1.938, "bonds_to_insulator_cations": 0.062, "bonds_along_the_face": 0.0, "share_with_under_four_bonds": 0.062}, "largest_force_left_ev_angstrom": 0.049, "quench_ps": 13.8, "structure_from_learned_potential": {"lattice_angstrom": [[11.106, 0.0, 0.0], [0.0, 11.106, 0.0], [0.0, 0.0, 30.753]], "sites_fractional": [["Si", 0.9667, 0.9985, 0.4555], ["Ge", 0.276, 0.2664, 0.4527], ["Si", 0.0291, 0.5311, 0.4534], ["Ge", 0.2202, 0.7293, 0.4477], ["Si", 0.5223, 0.0261, 0.4534], ["Ge", 0.7344, 0.2336, 0.4487], ["Si", 0.4917, 0.4816, 0.457], ["Ge", 0.7726, 0.7687, 0.4466], ["Si", 0.1277, 0.3836, 0.4095], ["Ge", 0.3913, 0.131, 0.4053], ["Si", 0.1169, 0.8903, 0.4112], ["Ge", 0.3831, 0.6227, 0.4103], ["Si", 0.616, 0.3754, 0.4069], ["Ge", 0.8754, 0.1237, 0.403], ["Si", 0.6165, 0.8795, 0.4078], ["Ge", 0.8923, 0.6272, 0.4042], ["Si", 0.0075, 0.253, 0.363], ["Ge", 0.249, 0.0059, 0.364], ["Si", 0.0099, 0.7589, 0.3612], ["Ge", 0.2504, 0.5024, 0.3622], ["Si", 0.5066, 0.2534, 0.359], ["Ge", 0.7437, 0.9984, 0.3604], ["Si", 0.5028, 0.7489, 0.3629], ["Ge", 0.7479, 0.5027, 0.3632], ["Si", 0.1223, 0.125, 0.316], ["Ge", 0.3778, 0.375, 0.316], ["Si", 0.1223, 0.625, 0.316], ["Ge", 0.3778, 0.875, 0.316], ["Si", 0.6223, 0.125, 0.316], ["Ge", 0.8778, 0.375, 0.316], ["Si", 0.6223, 0.625, 0.316], ["Ge", 0.8778, 0.875, 0.316], ["Si", 0.0027, 0.0, 0.2709], ["Ge", 0.2472, 0.25, 0.2709], ["Si", 0.0027, 0.5, 0.2709], ["Ge", 0.2472, 0.75, 0.2709], ["Si", 0.5027, 0.0, 0.2709], ["Ge", 0.7472, 0.25, 0.2709], ["Si", 0.5027, 0.5, 0.2709], ["Ge", 0.7472, 0.75, 0.2709], ["Si", 0.1223, 0.375, 0.2257], ["Ge", 0.3778, 0.125, 0.2257], ["Si", 0.1223, 0.875, 0.2257], ["Ge", 0.3778, 0.625, 0.2257], ["Si", 0.6223, 0.375, 0.2257], ["Ge", 0.8778, 0.125, 0.2257], ["Si", 0.6223, 0.875, 0.2257], ["Ge", 0.8778, 0.625, 0.2257], ["Si", 0.0027, 0.25, 0.1806], ["Ge", 0.2472, 0.0, 0.1806], ["Si", 0.0027, 0.75, 0.1806], ["Ge", 0.2472, 0.5, 0.1806], ["Si", 0.5027, 0.25, 0.1806], ["Ge", 0.7472, 0.0, 0.1806], ["Si", 0.5027, 0.75, 0.1806], ["Ge", 0.7472, 0.5, 0.1806], ["Si", 0.1223, 0.125, 0.1354], ["Ge", 0.3778, 0.375, 0.1354], ["Si", 0.1223, 0.625, 0.1354], ["Ge", 0.3778, 0.875, 0.1354], ["Si", 0.6223, 0.125, 0.1354], ["Ge", 0.8778, 0.375, 0.1354], ["Si", 0.6223, 0.625, 0.1354], ["Ge", 0.8778, 0.875, 0.1354], ["Si", 0.0004, 0.0033, 0.0913], ["Ge", 0.2531, 0.2488, 0.0873], ["Si", 0.0068, 0.4967, 0.0884], ["Ge", 0.25, 0.7527, 0.0912], ["Si", 0.5014, 0.9991, 0.09], ["Ge", 0.7475, 0.2519, 0.0889], ["Si", 0.5006, 0.5003, 0.0894], ["Ge", 0.756, 0.7433, 0.0912], ["Si", 0.1327, 0.3804, 0.0408], ["Ge", 0.3795, 0.1177, 0.0409], ["Si", 0.13, 0.8874, 0.0488], ["Ge", 0.3859, 0.6379, 0.0454], ["Si", 0.6154, 0.3719, 0.0434], ["Ge", 0.8905, 0.1353, 0.0445], ["Si", 0.6326, 0.8734, 0.0497], ["Ge", 0.8815, 0.6194, 0.0429], ["Si", 0.0221, 0.2463, 0.9968], ["Ge", 0.22, 0.021, 0.9933], ["Si", 0.0302, 0.7442, 0.0088], ["Ge", 0.2557, 0.5278, 0.9954], ["Si", 0.5281, 0.2195, 0.9983], ["Ge", 0.7415, 0.0161, 0.0047], ["Si", 0.5375, 0.7391, 0.0036], ["Ge", 0.7244, 0.5117, 0.9963], ["Al", 0.5872, 0.7365, 0.7176], ["Al", 0.2491, 0.0242, 0.8892], ["Al", 0.2919, 0.9685, 0.69], ["Al", 0.9135, 0.5779, 0.5896], ["Al", 0.8241, 0.3469, 0.8145], ["O", 0.2887, 0.0022, 0.5655], ["O", 0.4182, 0.9581, 0.889], ["O", 0.9412, 0.6886, 0.7449], ["N", 0.5942, 0.9015, 0.7288], ["Al", 0.5299, 0.5603, 0.6049], ["O", 0.6382, 0.4877, 0.637], ["O", 0.2194, 0.3429, 0.8057], ["O", 0.1945, 0.782, 0.568], ["Al", 0.1567, 0.2421, 0.6848], ["Al", 0.8549, 0.8357, 0.9286], ["O", 0.7428, 0.4546, 0.941], ["O", 0.0715, 0.9361, 0.729], ["O", 0.3138, 0.9602, 0.7496], ["Al", 0.0023, 0.1766, 0.8684], ["Al", 0.4515, 0.5546, 0.7483], ["O", 0.3529, 0.4993, 0.952], ["O", 0.2355, 0.3361, 0.5602], ["Al", 0.0342, 0.0128, 0.6798], ["O", 0.8466, 0.1816, 0.8964], ["N", 0.5725, 0.5473, 0.8705], ["Al", 0.2066, 0.4751, 0.709], ["O", 0.8231, 0.8864, 0.7866], ["Al", 0.341, 0.4434, 0.541], ["O", 0.1125, 0.1177, 0.5742], ["Al", 0.7481, 0.5677, 0.8879], ["N", 0.7431, 0.1192, 0.7473], ["Al", 0.5856, 0.6752, 0.827], ["Al", 0.842, 0.3402, 0.9186], ["O", 0.5988, 0.0016, 0.5778], ["Al", 0.0666, 0.8878, 0.859], ["O", 0.5868, 0.1227, 0.8891], ["O", 0.082, 0.5274, 0.585], ["O", 0.7743, 0.2775, 0.5004], ["O", 0.114, 0.1433, 0.9795], ["O", 0.6689, 0.2662, 0.5951], ["Al", 0.6697, 0.47, 0.6933], ["Al", 0.865, 0.3838, 0.5248], ["Al", 0.4471, 0.0003, 0.5535], ["Al", 0.3738, 0.849, 0.9305], ["O", 0.9532, 0.2436, 0.8168], ["O", 0.4885, 0.8279, 0.9671], ["Al", 0.0939, 0.362, 0.5868], ["O", 0.851, 0.0869, 0.5812], ["Al", 0.2612, 0.1641, 0.5528], ["O", 0.5822, 0.5435, 0.4905], ["O", 0.4384, 0.0245, 0.684], ["Al", 0.6871, 0.5927, 0.5299], ["O", 0.8813, 0.8813, 0.4736], ["Al", 0.27, 0.5069, 0.8056], ["O", 0.6019, 0.8252, 0.6446], ["Al", 0.5386, 0.4109, 0.8349], ["N", 0.1198, 0.6333, 0.4794], ["Al", 0.6152, 0.8287, 0.5876], ["O", 0.5699, 0.6523, 0.7704], ["Al", 0.6178, 0.1807, 0.7776], ["O", 0.1522, 0.1073, 0.7974], ["Al", 0.127, 0.6465, 0.5442], ["Al", 0.8579, 0.7072, 0.6929], ["O", 0.0964, 0.3073, 0.8776], ["O", 0.239, 0.9145, 0.8425], ["O", 0.7713, 0.9636, 0.9469], ["O", 0.0697, 0.5221, 0.8126], ["Al", 0.9593, 0.8458, 0.7563], ["O", 0.3833, 0.4016, 0.4833], ["O", 0.4021, 0.6482, 0.6169], ["O", 0.4687, 0.2623, 0.9539], ["O", 0.1834, 0.0865, 0.6774], ["O", 0.4411, 0.319, 0.8637], ["O", 0.0354, 0.933, 0.6293], ["O", 0.4476, 0.6652, 0.703], ["Al", 0.0474, 0.5262, 0.6527], ["Al", 0.9042, 0.9419, 0.5975], ["O", 0.4357, 0.4755, 0.799], ["Al", 0.4143, 0.5558, 0.902], ["Al", 0.0998, 0.2451, 0.7851], ["O", 0.5275, 0.4358, 0.7181], ["O", 0.0979, 0.7561, 0.8893], ["Al", 0.9256, 0.3611, 0.7161], ["O", 0.9135, 0.4468, 0.6265], ["Al", 0.5032, 0.2832, 0.5962], ["O", 0.502, 0.8129, 0.832], ["O", 0.7146, 0.6325, 0.7019], ["O", 0.6943, 0.9461, 0.8639], ["N", 0.0395, 0.4841, 0.7117], ["O", 0.849, 0.8658, 0.7063], ["O", 0.209, 0.5766, 0.6645], ["Al", 0.2648, 0.3158, 0.8619], ["O", 0.9745, 0.2997, 0.5542], ["N", 0.7784, 0.3401, 0.6859], ["Al", 0.8828, 0.8077, 0.5306], ["O", 0.6111, 0.6645, 0.5726], ["O", 0.995, 0.9182, 0.5495], ["O", 0.5317, 0.055, 0.8021], ["O", 0.85, 0.6723, 0.92], ["O", 0.0792, 0.5429, 0.9024], ["Al", 0.4413, 0.2995, 0.7029], ["O", 0.6864, 0.0764, 0.655], ["N", 0.2471, 0.9472, 0.9438], ["O", 0.0545, 0.8632, 0.8027], ["O", 0.274, 0.8341, 0.6638], ["Al", 0.7938, 0.8442, 0.839], ["N", 0.8532, 0.4337, 0.867], ["O", 0.7874, 0.8444, 0.5781], ["O", 0.427, 0.1762, 0.5626], ["O", 0.1129, 0.6442, 0.9797], ["O", 0.2379, 0.1772, 0.4955], ["Al", 0.6999, 0.11, 0.5982], ["O", 0.0501, 0.2573, 0.7304], ["Al", 0.762, 0.3941, 0.617], ["O", 0.301, 0.1738, 0.8891], ["O", 0.9229, 0.1194, 0.6758], ["O", 0.8703, 0.43, 0.7681], ["Al", 0.4677, 0.0185, 0.7465], ["O", 0.9655, 0.6831, 0.5489], ["O", 0.4557, 0.9838, 0.4957], ["Al", 0.9874, 0.5467, 0.764], ["Al", 0.0178, 0.6688, 0.9282], ["Al", 0.4573, 0.2039, 0.9019], ["Al", 0.2024, 0.6354, 0.8767], ["Al", 0.7792, 0.1684, 0.6921], ["Al", 0.7453, 0.9552, 0.7427], ["Al", 0.3464, 0.7915, 0.8452], ["O", 0.9441, 0.3179, 0.9611], ["Al", 0.5795, 0.9613, 0.6712], ["O", 0.4722, 0.4335, 0.5739], ["O", 0.9456, 0.4578, 0.4851], ["Al", 0.3467, 0.7298, 0.5709], ["O", 0.9377, 0.6587, 0.6452], ["N", 0.3453, 0.7093, 0.8995], ["O", 0.9847, 0.097, 0.4922], ["O", 0.462, 0.2777, 0.649], ["O", 0.6606, 0.3144, 0.8109], ["O", 0.7384, 0.6964, 0.8445], ["Al", 0.023, 0.4479, 0.8617], ["O", 0.2794, 0.3297, 0.7069], ["O", 0.4605, 0.8358, 0.5636], ["O", 0.4907, 0.1918, 0.7417], ["O", 0.9734, 0.8092, 0.9649], ["O", 0.7592, 0.718, 0.5025], ["Al", 0.3255, 0.6888, 0.6658], ["O", 0.6342, 0.1141, 0.4635], ["O", 0.6432, 0.1325, 0.9844], ["O", 0.2852, 0.4849, 0.8684], ["O", 0.2856, 0.5472, 0.7492], ["Al", 0.7291, 0.0668, 0.9017], ["Al", 0.1418, 0.9412, 0.5789], ["Al", 0.9758, 0.1391, 0.5473], ["N", 0.7881, 0.4918, 0.5601], ["Al", 0.172, 0.9631, 0.7794], ["O", 0.907, 0.8793, 0.8767], ["O", 0.1148, 0.3406, 0.6427], ["O", 0.0804, 0.0426, 0.88], ["Al", 0.539, 0.9732, 0.8514], ["O", 0.2947, 0.5954, 0.541], ["O", 0.2627, 0.6696, 0.8221], ["O", 0.6269, 0.6372, 0.9824]]}, "structure_after_r2scan": {"lattice_angstrom": [[11.106, 0.0, 0.0], [0.0, 11.106, 0.0], [0.0, 0.0, 30.753]], "sites_fractional": [["Si", 0.9614, 0.9932, 0.4548], ["Ge", 0.2711, 0.2631, 0.452], ["Si", 0.0205, 0.5246, 0.4526], ["Ge", 0.211, 0.7176, 0.4448], ["Si", 0.5187, 0.0208, 0.4522], ["Ge", 0.7285, 0.2281, 0.4485], ["Si", 0.486, 0.4748, 0.4562], ["Ge", 0.7684, 0.7644, 0.4457], ["Si", 0.1237, 0.3787, 0.4098], ["Ge", 0.3873, 0.1296, 0.4055], ["Si", 0.1148, 0.8867, 0.4114], ["Ge", 0.3823, 0.62, 0.4102], ["Si", 0.6125, 0.3697, 0.4069], ["Ge", 0.8726, 0.1227, 0.4031], ["Si", 0.6143, 0.875, 0.4075], ["Ge", 0.8866, 0.624, 0.4036], ["Si", 0.0051, 0.2506, 0.3623], ["Ge", 0.247, 0.0029, 0.3635], ["Si", 0.0061, 0.7553, 0.3608], ["Ge", 0.2463, 0.4989, 0.3622], ["Si", 0.5031, 0.2501, 0.3587], ["Ge", 0.7419, 0.9961, 0.3602], ["Si", 0.5007, 0.7468, 0.3622], ["Ge", 0.7439, 0.4988, 0.3626], ["Si", 0.1223, 0.125, 0.316], ["Ge", 0.3778, 0.375, 0.316], ["Si", 0.1223, 0.625, 0.316], ["Ge", 0.3778, 0.875, 0.316], ["Si", 0.6223, 0.125, 0.316], ["Ge", 0.8778, 0.375, 0.316], ["Si", 0.6223, 0.625, 0.316], ["Ge", 0.8778, 0.875, 0.316], ["Si", 0.0027, 0.0, 0.2709], ["Ge", 0.2472, 0.25, 0.2709], ["Si", 0.0027, 0.5, 0.2709], ["Ge", 0.2472, 0.75, 0.2709], ["Si", 0.5027, 0.0, 0.2709], ["Ge", 0.7472, 0.25, 0.2709], ["Si", 0.5027, 0.5, 0.2709], ["Ge", 0.7472, 0.75, 0.2709], ["Si", 0.1223, 0.375, 0.2257], ["Ge", 0.3778, 0.125, 0.2257], ["Si", 0.1223, 0.875, 0.2257], ["Ge", 0.3778, 0.625, 0.2257], ["Si", 0.6223, 0.375, 0.2257], ["Ge", 0.8778, 0.125, 0.2257], ["Si", 0.6223, 0.875, 0.2257], ["Ge", 0.8778, 0.625, 0.2257], ["Si", 0.0027, 0.25, 0.1806], ["Ge", 0.2472, 0.0, 0.1806], ["Si", 0.0027, 0.75, 0.1806], ["Ge", 0.2472, 0.5, 0.1806], ["Si", 0.5027, 0.25, 0.1806], ["Ge", 0.7472, 0.0, 0.1806], ["Si", 0.5027, 0.75, 0.1806], ["Ge", 0.7472, 0.5, 0.1806], ["Si", 0.1223, 0.125, 0.1354], ["Ge", 0.3778, 0.375, 0.1354], ["Si", 0.1223, 0.625, 0.1354], ["Ge", 0.3778, 0.875, 0.1354], ["Si", 0.6223, 0.125, 0.1354], ["Ge", 0.8778, 0.375, 0.1354], ["Si", 0.6223, 0.625, 0.1354], ["Ge", 0.8778, 0.875, 0.1354], ["Si", 0.9991, 0.0021, 0.0914], ["Ge", 0.2516, 0.2487, 0.0874], ["Si", 0.005, 0.4967, 0.0885], ["Ge", 0.2493, 0.7523, 0.0912], ["Si", 0.499, 0.9996, 0.0901], ["Ge", 0.7465, 0.2509, 0.0889], ["Si", 0.4988, 0.5, 0.0894], ["Ge", 0.7543, 0.7442, 0.0912], ["Si", 0.1271, 0.3767, 0.0406], ["Ge", 0.3742, 0.1142, 0.0407], ["Si", 0.1247, 0.8822, 0.0485], ["Ge", 0.3809, 0.6347, 0.0447], ["Si", 0.6118, 0.3688, 0.0433], ["Ge", 0.8854, 0.1301, 0.0441], ["Si", 0.6269, 0.8707, 0.0496], ["Ge", 0.8764, 0.6166, 0.0428], ["Si", 0.0173, 0.24, 0.9969], ["Ge", 0.214, 0.0133, 0.9937], ["Si", 0.0234, 0.7392, 0.0081], ["Ge", 0.2483, 0.5227, 0.9959], ["Si", 0.5226, 0.2169, 0.9986], ["Ge", 0.7348, 0.0119, 0.0045], ["Si", 0.5321, 0.7365, 0.0033], ["Ge", 0.7194, 0.5082, 0.9968], ["Al", 0.5769, 0.7251, 0.7186], ["Al", 0.2381, 0.0143, 0.8887], ["Al", 0.2814, 0.9577, 0.6893], ["Al", 0.9057, 0.5702, 0.5886], ["Al", 0.8133, 0.3365, 0.8137], ["O", 0.2808, 0.9948, 0.5637], ["O", 0.4051, 0.9433, 0.8868], ["O", 0.9287, 0.6788, 0.7444], ["N", 0.5827, 0.8905, 0.7282], ["Al", 0.5231, 0.5535, 0.6036], ["O", 0.6294, 0.4803, 0.6362], ["O", 0.2076, 0.332, 0.8055], ["O", 0.1867, 0.775, 0.5672], ["Al", 0.147, 0.2308, 0.6841], ["Al", 0.845, 0.8282, 0.9281], ["O", 0.7371, 0.4485, 0.9418], ["O", 0.0597, 0.9257, 0.7284], ["O", 0.302, 0.9499, 0.749], ["Al", 0.9914, 0.1665, 0.868], ["Al", 0.4407, 0.5427, 0.7478], ["O", 0.3419, 0.4909, 0.952], ["O", 0.2273, 0.3297, 0.5589], ["Al", 0.0238, 0.0023, 0.6791], ["O", 0.8343, 0.173, 0.8962], ["N", 0.5627, 0.5372, 0.8706], ["Al", 0.1968, 0.464, 0.7078], ["O", 0.8112, 0.8783, 0.7862], ["Al", 0.3334, 0.4368, 0.5404], ["O", 0.1049, 0.1099, 0.573], ["Al", 0.7388, 0.5586, 0.8873], ["N", 0.7315, 0.1104, 0.7463], ["Al", 0.5748, 0.6643, 0.8268], ["Al", 0.8331, 0.3318, 0.9187], ["O", 0.5917, 0.9945, 0.5753], ["Al", 0.0558, 0.8789, 0.8582], ["O", 0.5727, 0.1104, 0.8896], ["O", 0.0749, 0.5207, 0.5845], ["O", 0.7678, 0.27, 0.5005], ["O", 0.1111, 0.1378, 0.9803], ["O", 0.6612, 0.2585, 0.5943], ["Al", 0.6587, 0.4602, 0.6924], ["Al", 0.8576, 0.3773, 0.5244], ["Al", 0.4394, 0.9934, 0.5518], ["Al", 0.3643, 0.8389, 0.9301], ["O", 0.9421, 0.2334, 0.8167], ["O", 0.4825, 0.8216, 0.9658], ["Al", 0.0868, 0.3551, 0.5867], ["O", 0.8432, 0.0798, 0.5804], ["Al", 0.2535, 0.1573, 0.5517], ["O", 0.5763, 0.5358, 0.4898], ["O", 0.4276, 0.0137, 0.6833], ["Al", 0.6807, 0.5863, 0.529], ["O", 0.8764, 0.8755, 0.4724], ["Al", 0.2583, 0.4973, 0.8051], ["O", 0.5925, 0.8184, 0.6422], ["Al", 0.5279, 0.401, 0.8346], ["N", 0.1124, 0.6275, 0.4782], ["Al", 0.6067, 0.8227, 0.5856], ["O", 0.5602, 0.6396, 0.7703], ["Al", 0.606, 0.171, 0.7765], ["O", 0.1389, 0.096, 0.7971], ["Al", 0.12, 0.6393, 0.5439], ["Al", 0.846, 0.6988, 0.6923], ["O", 0.0849, 0.2976, 0.8777], ["O", 0.2253, 0.9045, 0.8423], ["O", 0.7618, 0.9568, 0.947], ["O", 0.0592, 0.5131, 0.8121], ["Al", 0.9468, 0.8362, 0.7556], ["O", 0.3763, 0.3964, 0.4823], ["O", 0.3941, 0.6401, 0.6161], ["O", 0.4609, 0.2552, 0.954], ["O", 0.1731, 0.0754, 0.6773], ["O", 0.4298, 0.3114, 0.8642], ["O", 0.0271, 0.925, 0.6283], ["O", 0.4376, 0.6547, 0.7028], ["Al", 0.037, 0.524, 0.6526], ["Al", 0.8961, 0.9345, 0.5964], ["O", 0.4245, 0.4659, 0.799], ["Al", 0.4031, 0.5462, 0.9013], ["Al", 0.0883, 0.2342, 0.7843], ["O", 0.5172, 0.4246, 0.7175], ["O", 0.0872, 0.7478, 0.889], ["Al", 0.9161, 0.3522, 0.7147], ["O", 0.907, 0.4402, 0.6259], ["Al", 0.4957, 0.2759, 0.5951], ["O", 0.4919, 0.8019, 0.831], ["O", 0.7038, 0.6229, 0.7014], ["O", 0.6831, 0.936, 0.8641], ["N", 0.0296, 0.4757, 0.7107], ["O", 0.8374, 0.8566, 0.7059], ["O", 0.2, 0.5671, 0.6637], ["Al", 0.2529, 0.3059, 0.8616], ["O", 0.9678, 0.2938, 0.5536], ["N", 0.7689, 0.3314, 0.6843], ["Al", 0.8764, 0.8001, 0.5299], ["O", 0.6026, 0.658, 0.571], ["O", 0.9876, 0.9105, 0.5485], ["O", 0.5212, 0.0447, 0.8014], ["O", 0.8396, 0.6648, 0.92], ["O", 0.0676, 0.5342, 0.9019], ["Al", 0.4312, 0.2887, 0.7018], ["O", 0.6754, 0.067, 0.6539], ["N", 0.2398, 0.9398, 0.944], ["O", 0.0419, 0.8528, 0.8021], ["O", 0.2636, 0.8234, 0.6631], ["Al", 0.7827, 0.8352, 0.8385], ["N", 0.8424, 0.4241, 0.8666], ["O", 0.7797, 0.8371, 0.5766], ["O", 0.419, 0.1691, 0.5617], ["O", 0.1055, 0.6382, 0.9796], ["O", 0.2324, 0.1714, 0.4942], ["Al", 0.6914, 0.102, 0.5972], ["O", 0.04, 0.2481, 0.7296], ["Al", 0.7548, 0.3862, 0.6171], ["O", 0.2906, 0.1639, 0.8889], ["O", 0.9118, 0.108, 0.6749], ["O", 0.861, 0.4194, 0.7674], ["Al", 0.4568, 0.008, 0.7456], ["O", 0.9586, 0.6749, 0.5478], ["O", 0.4493, 0.9789, 0.494], ["Al", 0.9769, 0.5372, 0.7632], ["Al", 0.0071, 0.6603, 0.9276], ["Al", 0.446, 0.1961, 0.902], ["Al", 0.1911, 0.6267, 0.8758], ["Al", 0.7687, 0.1591, 0.691], ["Al", 0.7333, 0.9464, 0.742], ["Al", 0.3363, 0.7838, 0.8451], ["O", 0.9369, 0.3068, 0.9606], ["Al", 0.5689, 0.9507, 0.6702], ["O", 0.4648, 0.4261, 0.5729], ["O", 0.9367, 0.4538, 0.485], ["Al", 0.3389, 0.723, 0.5703], ["O", 0.928, 0.6529, 0.6446], ["N", 0.3342, 0.6993, 0.8994], ["O", 0.9767, 0.0908, 0.4919], ["O", 0.4553, 0.27, 0.648], ["O", 0.6494, 0.3045, 0.8105], ["O", 0.7281, 0.6869, 0.8441], ["Al", 0.0127, 0.4385, 0.8611], ["O", 0.27, 0.3186, 0.7058], ["O", 0.4518, 0.8289, 0.5618], ["O", 0.4779, 0.1812, 0.7411], ["O", 0.9637, 0.8026, 0.9646], ["O", 0.7534, 0.7112, 0.5011], ["Al", 0.317, 0.6789, 0.6651], ["O", 0.633, 0.105, 0.4629], ["O", 0.6382, 0.13, 0.9851], ["O", 0.2728, 0.4755, 0.8679], ["O", 0.2749, 0.5353, 0.7485], ["Al", 0.717, 0.0582, 0.9011], ["Al", 0.1342, 0.9343, 0.5778], ["Al", 0.9675, 0.1337, 0.5469], ["N", 0.7802, 0.4849, 0.5597], ["Al", 0.1598, 0.9523, 0.7786], ["O", 0.896, 0.8708, 0.8762], ["O", 0.1074, 0.3263, 0.6416], ["O", 0.0692, 0.033, 0.8803], ["Al", 0.5281, 0.9628, 0.8507], ["O", 0.2874, 0.589, 0.5397], ["O", 0.2531, 0.6608, 0.8216], ["O", 0.622, 0.6335, 0.9831]]}, "definitions": "The barrier for holes is the channel's valence edge less the insulator's, and that for electrons is the insulator's conduction edge less the channel's. By our own rule, the glass's valence edge passes over one filled level for every 20 anions, which in oxides usually puts it 0.2 to 0.7 eV under the highest, and with nitrogen can put it further. Its conduction edge passes over up to as many empty levels that are spread over fewer than ten atoms.", "run_times": ["r²SCAN and HSE06 on the channel's crystal in our DFT code (8 atoms): 40 s on 16 vCPUs (AMD EPYC).", "melt, quench and vibrations of the glass with PET-MAD, 6 runs (124 atoms): 1,336 to 3,092 s each on 4 vCPUs (AMD EPYC, Intel Xeon).", "r²SCAN relaxation of the glass in our DFT code, 6 runs (124 atoms): 96 to 401 s each on 16 vCPUs (AMD EPYC, Intel Xeon).", "levels of the glass in our DFT code, once with HSE06 and twice with dielectric-dependent PBE0, 6 runs (124 atoms): 102 to 258 s each on 16 vCPUs (AMD EPYC, Intel Xeon).", "melt and quench of the insulator on the channel with PET-MAD, 10 runs (249 atoms): 451 to 1,046 s each on 16 vCPUs (AMD EPYC, Intel Xeon).", "r²SCAN relaxation of the stack in our DFT code, 10 runs (249 atoms): 116 to 423 s each on 16 vCPUs (AMD EPYC, Intel Xeon)."]}